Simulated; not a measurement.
{"formula": "RhIrSb6", "space_group": "C2/m", "property": "Bader charges", "method": {"name": "r²SCAN+rVV10, with Bader's analysis of the density", "program": "our DFT code", "known_error": "In our tests on over 100 crystals, our DFT code's and VASP's mean charges of an element differed by 0.01 e in the median, and by about 0.3 e at most, in perchlorates, where our DFT code's match a calculation with all the electrons."}, "notes": ["Sites are numbered by element in the order of the structure's list, and are given only where an element's atoms differ by 0.05 e or more.", "A Bader charge is not an oxidation state: in a salt it's usually smaller, and in an alloy it also counts how the atoms share the space.", "Our own script averages the atoms' charges, and gives any maximum of the density on a bond between two like atoms of a non-metal or metalloid to those atoms.", "Electrons between the atoms, as in an electride, count as an atom's unless the density has a maximum there.", "The values leave out spin–orbit coupling."], "caution": "The crystal's structure or ground state is in some doubt; see the notes after the results.", "structure": {"cell": {"a": 13.125, "b": 9.284, "c": 9.285, "beta": 134.97}, "sites": [["Rh", "4e", 0.25, 0.25, 0], ["Ir", "4f", 0.25, 0.25, 0.5], ["Sb", "4i", 0.1604, 0, 0.5073], ["Sb", "4i", 0.1603, 0, 0.8147], ["Sb", "8j", 0.0007, 0.3462, 0.6611], ["Sb", "8j", 0.1537, 0.1604, 0.1532]], "relaxed_in": "r²SCAN+rVV10", "starting_structure": "a calculated one from the Alexandria database"}, "values": {"mean_charges_e": {"Rh": -0.61, "Ir": -0.88, "Sb": 0.25}, "charges_of_unlike_sites_e": {"Sb1": 0.3, "Sb2": 0.2, "Sb3": 0.25, "Sb4": 0.25}, "mean_basin_volumes_Å3": {"Rh": 19.7, "Ir": 22.6, "Sb": 26.0}}, "ground_state": {"method": "r²SCAN+rVV10", "program": "our DFT code", "energy_above_hull_meV_per_atom": 0, "magnetic_order": "none"}, "notes_on_the_results": {"notes": ["The remaining notes are on the crystal's structure and ground state.", "The ground state's bands, in r²SCAN+rVV10, touch or overlap only slightly, and that functional can close a real gap."]}, "run_times": {"this_property": ["Our DFT code, r²SCAN+rVV10 single point with Bader charges (16 atoms, 6×6×6 k-mesh): 30 s on 16 vCPUs (AMD EPYC)."]}}